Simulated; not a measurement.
{"formula": "KAgThCl6", "space_group": "P-31c", "property": "band gap", "method": {"name": "HSE06, without phonons or spin–orbit coupling, but for the values that name the coupling", "program": "dft"}, "notes": ["HSE06's band edges were sought on its k-mesh, at points where the ground state's bands lie at or near their edges, and where its own levels pointed to a narrower gap. So a place that symmetry doesn't fix is usually taken from those bands, and is only rough.", "The change that spin–orbit coupling makes to the gap is from HSE06 made self-consistent with it.", "Coordinates of k are in the reciprocal axes of the conventional cell.", "The remaining notes are on the crystal's structure and ground state.", "Another structure of this formula, one from our own calculations in space group P-3, lies 55 meV per atom below the crystal."], "values": {"band_gap_eV": 5.29, "gap_type": "indirect, but nearly direct", "valence_top_at": "near k = (0.67, −0.33, 0.38)", "conduction_bottom_at": "Γ", "least_direct_gap_eV": 5.32, "least_direct_gap_at": "Γ", "band_gap_with_spin_orbit_eV": 5.27, "least_direct_gap_with_spin_orbit_eV": 5.29}, "structure": {"cell": {"a": 6.924, "c": 13.475}, "sites": [["K", "2b", 0, 0, 0], ["Ag", "2c", "1/3", "2/3", 0.25], ["Th", "2d", "2/3", "1/3", 0.25], ["Cl", "12i", 0.0058, 0.3624, 0.6335]], "relaxed_in": "r²SCAN+rVV10", "starting_structure": "a calculated one from the Alexandria database"}, "ground_state": {"method": "r²SCAN+rVV10", "program": "dft", "energy_above_hull_meV_per_atom": 63, "band_gap_eV": 3.94, "band_gap_with_spin_orbit_eV": 3.82, "magnetic_order": "none"}, "notes_on_the_results": {"on_the_method": {"known_error": "In our tests on ten ionic halides to which it gave 4 to 6 eV, HSE06 was 1.1 to 2.6 eV narrower than the measured band gap."}}, "run_times": {"this_property": ["HSE06 single point with band energies, 2 runs (18 atoms, 12 k-points): 14 s (bands at 1 k-point) and 44 s (bands at 3 k-points) on 16 vCPUs.", "HSE06+SOC single point with band energies (18 atoms, 12 k-points, bands at 1 k-point): 72 s on 32 vCPUs (Intel Xeon).", "Together these used 54 vCPU-minutes."]}}